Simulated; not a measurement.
{"formula": "MgRu3B4", "space_group": "Cmcm", "property": "Mössbauer parameters", "of": {"nucleus": "99Ru"}, "method": {"name": "r²SCAN", "program": "dft", "known_error": "In our tests its isomer shifts missed 11 measured ones by 0.06 mm/s on average, of a range of 1.9."}, "notes": ["The parameters are for atoms at rest. Velocities are for the γ ray of 89.4 keV. The coupling is eQVzz, for the excited level's tabulated quadrupole moment Q of +231 mb (Stone, IAEA, INDC(NDS)-0833, 2021). A site's number counts its element's sites in the structure's order.", "The isomer shift is against Ru metal, from the density at the nucleus by a straight line that is fitted to the measured shifts of 11 sites. Four of those are complex ions, which we calculated in salts of our own choice. We haven't compared this nucleus's calculated couplings with measured ones."], "structure": {"cell": {"a": 2.893, "b": 11.776, "c": 9.685}, "sites": [["Mg", "4a", 0, 0, 0], ["Ru", "4c", 0, 0.4801, 0.25], ["Ru", "8f", 0, 0.3032, 0.6069], ["B", "4c", 0, 0.1226, 0.25], ["B", "4c", 0, 0.843, 0.25], ["B", "8f", 0, 0.3369, 0.1118]], "relaxed_in": "r²SCAN", "starting_structure": "a guess, made by putting other elements into another crystal's structure, and relaxing or resizing it with learned potentials"}, "values": {"sites": {"Ru1": {"isomer_shift_mm_per_s": -0.15, "quadrupole_coupling_mm_per_s": -0.04, "Vzz_1e21_V_per_m2": -0.53, "asymmetry": 0.66, "Vzz_axis": "along b"}, "Ru2": {"isomer_shift_mm_per_s": -0.18, "quadrupole_coupling_mm_per_s": -0.44, "Vzz_1e21_V_per_m2": -5.73, "asymmetry": 0.09, "Vzz_axis": "at 24° to its shortest bond (to B)"}}, "mean_isomer_shift_mm_per_s": -0.17}, "ground_state": {"method": "r²SCAN", "program": "dft", "energy_above_hull_meV_per_atom": 17, "magnetic_order": "none"}, "notes_on_the_results": {"notes": ["At Ru1, a coarser mesh of k-points changes the quadrupole coupling by 0.01 mm/s.", "By Löwdin's projections, Ru1's d orbitals hold 7.36 electrons, and dxy + dx²−y² − (dxz + dyz)/2 − dz² is +0.42, with z along the axis of Vzz; Ru2's d orbitals hold 7.21 electrons, and dxy + dx²−y² − (dxz + dyz)/2 − dz² is −0.10, with z along the axis of Vzz. These counts move charge from anions to cations, so they compare only between sites with like neighbours, and to about 0.03 electron. A positive imbalance makes Vzz more positive, but uneven p orbitals, which aren't counted, often outweigh it."]}, "run_times": {"this_property": ["r²SCAN single point with electric field gradients, 2 runs (16 atoms): 10 s (640 k-points) and 19 s (1,500 k-points) on 16 vCPUs (AMD EPYC).", "r²SCAN single point (16 atoms, 640 k-points): 12 s on 16 vCPUs (AMD EPYC).", "Together these used 11 vCPU-minutes."]}}